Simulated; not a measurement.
{"formula": "Ba3Ta2S8", "space_group": "P2/m", "property": "band gap", "method": {"name": "HSE06, without phonons or spin–orbit coupling, but for the values that name the coupling", "program": "dft", "known_error": "In our tests on 150 semiconductors to which it gave 1 to 4 eV, HSE06 missed the measured gap by 0.3 eV on average, and was up to about 1 eV too narrow in ionic ones."}, "notes": ["HSE06's band edges were sought on its k-mesh, at points where the ground state's bands lie at or near their edges, and where its own levels pointed to a narrower gap. So a place that symmetry doesn't fix is usually taken from those bands, and is only rough.", "The change that spin–orbit coupling makes to the gap is from HSE06 made self-consistent with it.", "Coordinates of k are in the reciprocal axes of the conventional cell."], "values": {"band_gap_eV": 1.37, "gap_type": "indirect", "valence_top_at": "zone-boundary point k = (0.5, 0, −0.5)", "conduction_bottom_at": "Γ", "least_direct_gap_eV": 1.56, "least_direct_gap_at": "near k = (0.18, 0, −0.18)", "band_gap_with_spin_orbit_eV": 1.35, "least_direct_gap_with_spin_orbit_eV": 1.55}, "structure": {"cell": {"a": 11.969, "b": 6.859, "c": 12.598, "beta": 108.95}, "sites": [["Ba", "1a", 0, 0, 0], ["Ba", "2m", 0.0949, 0, 0.365], ["Ba", "2m", 0.4555, 0, 0.3095], ["Ba", "2n", 0.2205, 0.5, 0.6564], ["Ba", "2n", 0.3171, 0.5, 0.0363], ["Ta", "1d", 0.5, 0, 0], ["Ta", "1h", 0.5, 0.5, 0.5], ["Ta", "2m", 0.2292, 0, 0.8276], ["Ta", "2n", 0.2329, 0.5, 0.3235], ["S", "2m", 0.1757, 0, 0.6315], ["S", "2m", 0.3208, 0, 0.0461], ["S", "2n", 0.0764, 0.5, 0.3952], ["S", "2n", 0.4441, 0.5, 0.2991], ["S", "4o", 0.1148, 0.257, 0.8465], ["S", "4o", 0.1871, 0.2479, 0.1977], ["S", "4o", 0.3469, 0.254, 0.4845], ["S", "4o", 0.4086, 0.2421, 0.8541]], "relaxed_in": "r²SCAN+rVV10", "starting_structure": "a measured one from the Crystallography Open Database"}, "ground_state": {"method": "r²SCAN+rVV10", "program": "dft", "energy_above_hull_meV_per_atom": 0, "band_gap_eV": 0.92, "band_gap_with_spin_orbit_eV": 0.9, "magnetic_order": "none"}, "run_times": {"this_property": ["HSE06 single point with band energies, 2 runs (39 atoms, 9 k-points): 44 s (bands at 2 k-points) and 57 s (bands at 8 k-points) on 32 vCPUs (AMD EPYC).", "HSE06 single point (39 atoms, 9 k-points): 2.6 min on 32 vCPUs (AMD EPYC).", "HSE06+SOC single point with band energies (39 atoms, 9 k-points, bands at 2 k-points): 9.2 min on 32 vCPUs (Intel Xeon).", "Together these used 7.2 vCPU-hours."]}}